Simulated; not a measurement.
{"material": "amorphous Si₆₄H₂₇N₉ at 2.093 g/cm³", "nominal_atomic_percent": {"H": 27.0, "N": 9.0, "Si": 64.0}, "how_its_cells_were_made": "Learned potentials (NEPs) cooled 6 melts of about 122 atoms (starting temperature 2600 to 3000 K) at 6.6 to 96 K/ps, at the stated density. Of several coolings of each, the amorphous one of lowest energy was annealed by the learned potential PET-MAD. The amorphous ones were 6 from NEP89. VASP, in r²SCAN+rVV10 without spin, then relaxed each glass's atoms at 0 K. Springs hindered gas molecules from forming while it was hot. The density is an input. So fast a quench leaves far more dangling bonds than a real film has, and the composition may really crystallise or unmix.", "cell": "Number 2 of 6. One cell's values scatter about the glass's.", "atoms_in_the_cell": {"H": 33, "N": 11, "Si": 78}, "structure": {"method": "A learned potential's quench, last relaxed in r²SCAN+rVV10 by our DFT code.", "cubic_cell_side_angstrom": 12.357, "positions_angstrom": {"H": [[11.21, 11.11, 0.14], [6.28, 6.36, 11.26], [7.25, 1.6, 6.0], [9.73, 8.56, 6.87], [11.94, 9.52, 10.76], [2.45, 1.33, 7.3], [10.71, 12.02, 7.48], [6.56, 9.54, 9.93], [7.49, 6.79, 8.67], [9.01, 8.08, 10.77], [10.74, 7.02, 0.35], [12.23, 10.27, 8.54], [6.22, 4.57, 9.3], [3.27, 9.52, 10.63], [8.94, 11.29, 11.79], [0.31, 9.57, 0.31], [7.13, 9.83, 6.57], [8.17, 7.14, 12.26], [10.38, 8.04, 9.83], [4.94, 10.66, 11.74], [10.63, 8.58, 2.08], [3.31, 11.82, 2.75], [9.99, 2.81, 10.91], [8.0, 11.82, 6.34], [6.97, 11.52, 11.22], [11.66, 7.88, 8.46], [9.36, 0.59, 9.15], [10.63, 11.39, 9.93], [5.61, 7.27, 1.4], [0.74, 12.27, 7.35], [9.73, 4.88, 12.15], [5.26, 7.85, 9.21], [9.77, 6.38, 7.89]], "N": [[8.75, 4.8, 9.73], [5.9, 3.76, 6.56], [6.97, 11.96, 8.65], [4.71, 11.46, 9.5], [7.49, 2.42, 8.45], [6.19, 8.11, 1.34], [11.58, 4.83, 10.32], [5.09, 1.32, 7.48], [4.5, 11.11, 6.83], [11.64, 6.55, 0.42], [9.59, 7.51, 10.16]], "Si": [[1.27, 5.2, 5.24], [11.96, 10.75, 9.92], [3.43, 5.78, 7.76], [11.85, 12.13, 6.52], [0.14, 5.88, 11.41], [0.73, 2.9, 0.15], [1.58, 8.08, 2.92], [6.16, 2.32, 2.72], [1.12, 5.37, 7.53], [7.93, 0.94, 9.27], [4.47, 5.35, 3.18], [0.82, 10.29, 3.44], [9.81, 11.22, 0.64], [12.19, 2.84, 3.66], [7.0, 4.93, 5.92], [11.88, 5.2, 3.77], [8.87, 6.4, 9.06], [2.19, 7.28, 5.01], [9.99, 6.28, 4.61], [2.44, 11.97, 3.98], [3.08, 8.94, 1.33], [12.09, 10.04, 5.45], [4.48, 2.74, 1.06], [6.04, 0.15, 3.8], [1.99, 1.95, 3.62], [6.97, 8.98, 5.35], [1.07, 2.23, 10.24], [3.37, 5.17, 9.96], [6.33, 11.0, 10.0], [4.17, 4.01, 6.49], [9.34, 9.34, 1.94], [3.59, 2.17, 7.76], [8.81, 3.29, 4.09], [4.8, 6.26, 11.43], [4.4, 7.21, 4.58], [2.36, 1.81, 1.35], [6.08, 7.03, 6.19], [9.31, 4.53, 6.04], [7.39, 3.72, 9.63], [6.7, 4.63, 3.57], [3.32, 2.8, 10.01], [3.27, 8.04, 11.59], [1.69, 5.0, 0.64], [8.78, 9.73, 4.17], [7.86, 7.69, 1.25], [1.72, 6.96, 10.21], [10.0, 4.3, 10.81], [1.55, 8.96, 6.46], [11.25, 2.6, 1.55], [1.39, 12.21, 10.39], [8.05, 11.85, 4.86], [7.92, 2.2, 1.16], [8.48, 5.96, 2.71], [9.48, 1.08, 4.15], [4.94, 1.7, 11.41], [0.27, 6.35, 1.86], [5.33, 12.08, 8.0], [11.25, 1.82, 5.54], [12.23, 3.89, 8.91], [1.22, 10.38, 1.15], [0.74, 7.58, 8.17], [3.07, 3.9, 4.45], [7.24, 2.05, 11.26], [6.48, 2.26, 7.08], [5.03, 9.4, 4.16], [5.32, 9.51, 1.91], [10.46, 3.02, 7.44], [4.36, 11.4, 5.11], [4.01, 5.04, 0.91], [9.33, 3.96, 1.86], [3.13, 10.8, 9.55], [2.31, 12.14, 0.21], [3.47, 9.8, 7.46], [10.28, 8.55, 5.47], [6.38, 11.57, 1.64], [9.71, 0.85, 1.81], [4.65, 11.95, 0.12], [4.64, 7.77, 7.85]]}}, "density": {"method": "It's an input.", "g_per_cm3": 2.09}, "pressure": {"method": "The static pressure at that density, in r²SCAN+rVV10 by our DFT code.", "known_error": "It was within 1.5 GPa of VASP's in 19 films. It depends on the quench, and isn't a prediction of a deposited film's stress.", "gpa": 2.1}, "thermal_conductivity": {"method": "Calculated by the harmonic theory of Allen and Feldman, in r²SCAN+rVV10 without spin, by our plane-wave PAW DFT code. That relaxed the cell's atoms again at its volume, to 0.003 eV/Å, and found its force constants by perturbation theory, at 500 eV and the k-point (¼, ¼, ¼). They were interpolated to 4×4×4 wavevectors. The long-ranged forces of the Born charges are left out in this cell, where the filled and empty levels at that k-point, which may be a defect's, lie within 0.5 eV, and the levels there are smeared by 0.05 eV. A mode's diffusivity sums its couplings to the others by the heat flux, and we gave that sum's delta function a Gaussian's standard deviation of 1.2 meV, which is four spacings of the lower half of the modes. The modes have Bose–Einstein statistics, and the structure is frozen at every temperature. Anharmonicity, the long free paths of sound waves, any electrons' heat and a film's interfaces are left out.", "known_error": "It failed its check, and can read far too low. For 17 films of silicon nitride, silicon and carbon at room temperature, it gave a median 0.7 of the measured value, and 0.4 to 1.0 for eight in ten. It told them apart no better than one constant does. Hydrogenated silicon came out at a third of the measured value, and a bulk diamond-like carbon at under a tenth. Three carbon films read 0.8 to 1.5 at room temperature, and 0.4 to 0.9 at 100 K.", "at_300_k_w_per_m_k": 0.54, "along_x_y_and_z_at_300_k_w_per_m_k": [0.479, 0.622, 0.517], "by_temperature_w_per_m_k": {"100 K": 0.33, "150 K": 0.425, "200 K": 0.481, "250 K": 0.517, "300 K": 0.54, "400 K": 0.566, "500 K": 0.58, "600 K": 0.588}}, "run_times": ["r²SCAN+rVV10 relaxation, perturbation theory and Allen–Feldman sums in our DFT code (122 atoms): 1,785 s on 16 vCPUs (AMD EPYC)."]}